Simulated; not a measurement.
{"fragment": "Mo((CH3)3CN)2(N(CH3)2)2", "formula": "MoC12H30N4", "covered_by": "(CH3)3CN*, 3 in the cell, or 1.8 a nm²", "face": "tetragonal MoSi₂(112)", "about": "Part of a network of reactions for the thermal atomic layer deposition of MoSi2 on itself. The slab was cut from the crystal at rev-vdW-DF2's lattice (a = 3.215, c = 7.867 Å), and is 8.3 Å thick, with its lowest 57% of atoms held and Si outermost. In rev-vdW-DF2 it had the lowest surface energy of 19 endings of 9 low-index faces that aren't polar, each in its smallest cell, at chemical potentials midway between those of the film's equilibria with its two neighbouring solids. In rev-vdW-DF2's tests of this slab with Cl, CO and an adatom, a finer k-mesh than the energies' moved an energy of adsorption by up to 0.02 eV (1.8%), a wider cell (where the site was the same) by 0.03 eV (2.3%), and more held layers by 0.09 eV (7.4%), where the percentages are of those energies' mean size. Its outer atoms shift off their symmetric places, in patterns that lie within 0.02 eV a cell of one another. The film is taken to be this form of the crystal, though it may grow in another, or be amorphous.", "method": "Plane-wave PAW DFT in our DFT code. rev-vdW-DF2 made the structures and vibrations, from starts that learned potentials proposed, and r²SCAN+rVV10, optB88-vdW and RPBE are single points on those structures. optB88-vdW is close kin to rev-vdW-DF2, so their agreement shows little. RPBE has no dispersion, so it binds large fragments too weakly, to the slab and to each other. A star marks what is adsorbed. Energies are electronic, with no zero-point energy unless they say so. PET-MAD ran with D3 dispersion. The slab is Mo32Si80, with its lowest 64 atoms held, in a cell of 1.65 nm² by 32.5 Å, with a dipole correction. Its k-mesh is 2×2 shifted for structures and 2×2 shifted for energies, which are extrapolated from a Gaussian smearing of 0.2 eV. Each energy had a search for lower electronic states. rev-vdW-DF2's also tested for a magnet, and the other methods have spin only where it found one. In a bond or a structure the slab's atoms are marked (s) and the layer's (l), and z is from the slab's highest atom under the layer alone. Atoms count as bonded within 1.22 times the sum of their covalent radii plus 0.1 Å, and hollows of different stacking aren't told apart. Wavenumbers are with the slab held still, so by the reduced mass the stretch of a bond to one of its atoms is too low, by up to about half where that atom is much the lighter. The layer is held still too, so the stretch of a heavy atom's bond to one of its light atoms can be several times too low. The layer's copies are spectators, and whatever the equation names is added to them. Every structure has that same count, which stay whole on the slab but are arranged anew, and its energy is taken against the layer alone, as its own search arranged it, which needn't be the lowest way. What is added can squeeze the spectators into the rest of a small cell, which can cost more than on a wide face at this coverage. Only a metal atom that is added, bare or in a complex, may bond to spectators, and not if one of its ligands is their like. Any other bond to one counts as another species, and so as another step. Whether such a layer would form, or last at a process's temperature, isn't tested here.", "the_layer_alone_in_rev-vdW-DF2": {"copies_by_their_bonds": {"N to 1 Mo and 2 Si": 3}}, "known_errors": ["Against 9 binding energies of H, O and small molecules on Ru, Rh and Ir, derived from measurements, the mean absolute error was 0.33 eV (29% of the mean size) in rev-vdW-DF2, 0.49 (43%) in r²SCAN+rVV10, 0.33 (29%) in optB88-vdW and 0.29 (25%) in RPBE. In rev-vdW-DF2, all of them were too strong. RPBE's error is mostly that of NH₃ and two alkanes, which it binds too weakly or not at all. In rev-vdW-DF2, 7 differences between them of over 0.2 eV (0.61 on average) were 25% off, and 100% had the right sign. So rev-vdW-DF2 missed our pass mark (0.2 eV and 25%, with differences under 50% off and 85% right in sign). Trends between faces are barely tested. No measured case had a halogen, a precursor or a large ligand, or was on Mo or a compound.", "In all 26 whole reactions that were checked against tabulated enthalpies (of metal halides, carbonyls and RuO₄), all four methods put the way from the gaseous precursor to the film too far uphill, by a mean 1.6 to 1.9 eV a molecule (47% to 57% of the mean size). Their spread doesn't show this error, and how it's shared among the steps is unknown.", "That check is of clean faces. Among spectators only two values were checked, water's binding among O on Ru and CO's barrier to burning among O on Rh (with 0.44 of a layer, against the measured 0.5), and the mean absolute error was 0.18 eV (20% of the mean size) in rev-vdW-DF2, 0.33 (37%) in r²SCAN+rVV10, 0.18 (21%) in optB88-vdW and 0.27 (30%) in RPBE. These are too few for a pass.", "A lower arrangement may exist. A fragment that is no step's reactant has seldom had such a start.", "Of 161 random states and tops on covered faces, a search twice as long from another seed found one lower by over 0.1 eV for 29 (18%), by 1.12 eV at most, and only a higher one for 25. It found one for 1 of the 2 that had none.", "In 14 random cases with no spin in the narrower cells, VASP's r²SCAN+rVV10 gave the saddles' heights over their two ends within 0.008 eV of this program's on average (1.0% of their mean size), and 0.04 eV at worst."], "search": "The learned potential PET-MAD relaxed 56 starts, and then 32 changes to the lowest. The starts brought the free molecule down onto the layer or into a hole in it, or took its poses from the clean face, so a lower form may lie behind a barrier. One more had DFT's state on the clean face, held while the spectators settled. Some were set aside, as it bonded to a spectator (2 starts). Another learned potential relaxed the lowest again. DFT relaxed 6 of the proposed structures. The given state is from one that was taken from the path of a step.", "reaction": "Mo((CH3)3CN)2(N(CH3)2)2(g) → Mo((CH3)3CN)2(N(CH3)2)2*", "its_energy_eV": {"covered": {"rev-vdW-DF2": -1.49, "r²SCAN+rVV10": -2.16, "optB88-vdW": -1.84, "RPBE": 2.7, "range": "4.86 eV, 237% of their mean size (0.67 eV without RPBE)", "signs": "differ, but only by RPBE's"}, "clean": {"rev-vdW-DF2": -3.08, "r²SCAN+rVV10": -3.47, "optB88-vdW": -3.25, "RPBE": -0.06}}, "rise_from_the_clean_face_eV": {"rev-vdW-DF2": 1.59, "r²SCAN+rVV10": 1.31, "optB88-vdW": 1.42, "RPBE": 2.76, "range": "1.45 eV, 82% of their mean size (0.28 eV without RPBE)", "signs": "agree"}, "entrance": "PET-MAD pressed the molecule through the layer onto the slab and lifted it off in several ways, and DFT relaxed only the highest point of the lowest one or two, with the height of its centre held and springs that keep its bonds from stretching far, which can raise it. A point whose layer then moved by over 0.8 Å is passed over, so the easiest way in may be lower. It lay 5.5 Å from the slab, and at -0.16 eV against the free molecule in rev-vdW-DF2. So no clear barrier over the gas was seen, but the potential may hide one further in.", "in_rev-vdW-DF2": {"bonded": "Mo to 4 Si; N to 1 Si (×3)", "bonded_on_the_clean_face": "Mo to 1 Mo and 2 Si; N to 1 Si (×2)", "bonds_to_the_slab_Å": {"Mo1–Si(s)": [2.55, 3.01, 3.06, 3.07], "N29–Si(s)": [1.78], "N34–Si(s)": [1.92], "N43–Si(s)": [1.88]}, "own_bonds_Å": {"C2–C6": 1.54, "C6–C7": 1.54, "C6–C11": 1.54, "Mo1–N15": 1.78, "C6–N15": 1.45, "C16–C20": 1.54, "C20–C21": 1.53, "C20–C25": 1.54, "Mo1–N29": 2.04, "C20–N29": 1.5, "Mo1–N34": 2.22, "C30–N34": 1.46, "N34–C35": 1.47, "Mo1–N43": 2.23, "C39–N43": 1.47, "N43–C44": 1.47}, "bader_charge_e": -1.72, "bader_charges_e": {"Mo1": 1.55, "C2": 0.03, "C6": 0.39, "C7": 0.03, "C11": 0.03, "N15": -1.06, "C16": 0.02, "C20": 0.35, "C21": 0.02, "C25": 0.02, "N29": -1.51, "C30": 0.33, "N34": -1.33, "C35": 0.29, "C39": 0.31, "N43": -1.35, "C44": 0.31}, "work_function_eV": {"the_layer_alone": 3.58, "with_it": 2.92}, "moment_of_the_cell_μB": 0.9, "to_the_nearest_spectators_Å": ["H46–H(l) 1.90", "H31–H(l) 1.95", "H26–H(l) 2.20"], "structure_Å": "Mo1 0.00 0.00 2.18; C2 2.57 1.69 4.86; H3 3.33 1.01 4.45; H4 2.47 2.55 4.19; H5 2.93 2.04 5.84; C6 1.23 0.95 5.01; C7 0.23 1.87 5.74; H8 0.11 2.83 5.22; H9 0.60 2.08 6.76; H10 -0.75 1.39 5.82; C11 1.44 -0.31 5.87; H12 0.48 -0.80 6.10; H13 2.09 -1.03 5.37; H14 1.91 -0.03 6.83; N15 0.71 0.60 3.70; C16 -1.99 -3.58 3.21; H17 -2.06 -4.04 2.21; H18 -2.72 -4.07 3.87; H19 -0.99 -3.80 3.61; C20 -2.25 -2.06 3.16; C21 -1.85 -1.50 4.53; H22 -2.38 -2.06 5.32; H23 -2.10 -0.44 4.63; H24 -0.77 -1.61 4.70; C25 -3.77 -1.84 3.01; H26 -4.15 -2.24 2.06; H27 -4.31 -2.34 3.82; H28 -4.02 -0.77 3.04; N29 -1.49 -1.40 2.05; C30 -2.48 1.60 2.98; H31 -3.07 0.70 2.81; H32 -3.12 2.49 2.94; H33 -2.02 1.55 3.98; N34 -1.42 1.69 1.98; C35 -0.76 2.97 2.24; H36 -1.45 3.81 2.05; H37 0.10 3.09 1.57; H38 -0.42 3.00 3.28; C39 2.85 -1.12 2.36; H40 3.08 -0.19 1.84; H41 2.85 -0.94 3.45; H42 3.62 -1.88 2.12; N43 1.53 -1.61 1.94; C44 1.19 -2.78 2.75; H45 0.49 -3.43 2.20; H46 2.10 -3.34 2.98; H47 0.74 -2.47 3.70; Si(s) -1.74 -1.72 0.32; Si(s) 0.81 0.80 -0.10; Si(s) 1.30 -1.72 0.08; Si(s) -1.77 1.41 0.11; H(l) 2.54 -4.72 1.74; H(l) -4.59 1.38 1.79; H(l) -4.21 -4.41 1.69"}, "doubts": ["Some of these results are doubtful; see the notes after them."], "notes_on_the_results": {"doubts": ["Mo((CH3)3CN)2(N(CH3)2)2*, with the layer, moves an atom of the slab by about 1.5 Å, so it doesn't simply lie on the face as that was cut."]}, "run_times": ["a search for a fragment's layers with the learned potential PET-MAD (224 atoms): 6,146 s on 16 vCPUs (AMD EPYC).", "anneals by molecular dynamics, and relaxations with a learned potential, and not DFT (154 atoms): 110 s on one shared H100.", "relaxations with a learned potential, and not DFT, 2 runs (154 to 201 atoms): 1 to 2 s each on one shared H100.", "rev-vdW-DF2 relaxation of a slab in our DFT code, 11 runs (154 to 201 atoms): 214 to 2,861 s each on 16 vCPUs (AMD EPYC, Intel Xeon).", "rev-vdW-DF2 single point on a slab in our DFT code, with a search for lower electronic states, 7 runs (154 to 201 atoms): 45 to 666 s each on 16 vCPUs (AMD EPYC, Intel Xeon).", "a search for a fragment's poses with the learned potential PET-MAD (159 atoms): 3,012 s on 16 vCPUs (AMD EPYC).", "a search for a fragment's poses among spectators with the learned potential PET-MAD (201 atoms): 3,572 s on 16 vCPUs (AMD EPYC).", "a search for spectators' places around a held fragment with the learned potential PET-MAD (201 atoms): 430 s on 16 vCPUs (AMD EPYC).", "r²SCAN+rVV10 single point on a slab in our DFT code, with a search for lower electronic states, 4 runs (154 to 201 atoms): 167 to 325 s each on 16 vCPUs (AMD EPYC, Intel Xeon).", "optB88-vdW single point on a slab in our DFT code, with a search for lower electronic states, 4 runs (154 to 201 atoms): 69 to 245 s each on 16 vCPUs (AMD EPYC, Intel Xeon).", "RPBE single point on a slab in our DFT code, with a search for lower electronic states, 4 runs (154 to 201 atoms): 46 to 263 s each on 16 vCPUs (AMD EPYC, Intel Xeon).", "rev-vdW-DF2 force constants of an adsorbate by finite differences in our DFT code, 8 runs (201 atoms): 1,492 to 5,675 s each on 16 vCPUs (AMD EPYC, Intel Xeon).", "rev-vdW-DF2 relaxation with a molecule's height held in our DFT code, with the learned potential PET-MAD choosing the steps, 2 runs (201 atoms): 466 to 486 s each on 16 vCPUs (AMD EPYC, Intel Xeon)."]}